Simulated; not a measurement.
{"formula": "FeS2", "space_group": "Pa-3", "property": "the electronic permittivity and Born charges in a chosen functional, on the same structure", "method": {"name": "the electrons' response, starting from the crystal as relaxed in r²SCAN", "program": "our DFT code", "settings": {"functional": "r2scan"}, "run_in": "r²SCAN", "as_run": ["Our DFT code calculated the response to a field by perturbation theory in r²SCAN, on the structure from r²SCAN."], "by_quantity": ["birefringence: r²SCAN, on the structure from r²SCAN, of the electrons alone, at long wavelengths; in size", "electronic permittivity: r²SCAN, on the structure from r²SCAN", "refractive index: r²SCAN, on the structure from r²SCAN, of the electrons alone, at long wavelengths"], "in_general": "Perturbation theory in the chosen functional, with no U, gives the electrons' response to a uniform field, with local fields and exchange and correlation. The structure and magnetic order stay the ground state's, so a difference between functionals is the electrons' alone. Against about 20 crystals' measurements, the mean permittivity in PBEsol was typically 10% high, in r²SCAN 4% high and in HSE06 2% off, more at narrow gaps. Our DFT code, or in a repeat VASP, gives the permittivity and the Born charges, and our own scripts impose the crystal's symmetry and the charges' sum rule, and take square roots for the indices."}, "notes": ["Our DFT code calculated the response to a field by perturbation theory in r²SCAN, on the structure from r²SCAN."], "structure": {"cell": {"a": 5.403}, "sites": [["Fe", "4a", 0, 0, 0], ["S", "8c", 0.385, 0.385, 0.385]], "relaxed_in": "r²SCAN", "starting_structure": "a measured one from the Crystallography Open Database"}, "values": {"electronic_permittivity_in_r²SCAN": 15.12, "refractive_index_in_r²SCAN": 3.889, "birefringence_in_r²SCAN": 0}, "notes_on_the_results": {"notes": ["Electronic permittivity ε∞, with the ions held: 15.12. Well below the gap and above the vibrations, the mean gives a refractive index of 3.889.", "Born charges in e, as means over directions: Fe −3.50 (principal values −3.97, −3.26 and −3.26), S +1.75 (principal values +1.63, +1.63 and +2.00)."]}, "run_times": {"this_calculation": ["Our DFT code, r²SCAN single point (12 atoms, 128 k-points): 8 s on 4 vCPUs (Intel Xeon).", "Our DFT code, r²SCAN DFPT permittivity and Born charges with their ground state (12 atoms, 128 k-points, 128-point k-mesh for the field's response in a reduced basis, 768-point k-mesh for the sum of the electric susceptibility): 43 s on 16 vCPUs (Intel Xeon).", "Together these used 12 vCPU-minutes."]}}